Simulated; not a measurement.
{"formula": "La6NiIn2", "space_group": "P-62m", "property": "electric field gradients and quadrupole couplings", "method": {"name": "r²SCAN", "program": "our DFT code", "known_error": "These runs use our DFT code's usual PAW data, as the ground state did."}, "notes": ["The gradients are for atoms at rest. Vzz is the tensor's principal value of largest size. A coupling is the size of eQVzz/h, for the isotope's tabulated quadrupole moment Q (Stone, IAEA, INDC(NDS)-0833, 2021). A site's number counts its element's sites in the structure's order.", "Spin–orbit coupling is left out, which can move the gradients at and beside In. In our tests it moved some heavy elements' by next to nothing, and Bi's in Bi₂Se₃ by over half.", "The remaining notes are on the crystal's structure and ground state.", "r²SCAN can give a metal moments that are too large, or that the real one lacks, and can choose the wrong order."], "caution": "Some of these results are doubtful; see the notes after them.", "structure": {"cell": {"a": 9.169, "c": 3.906}, "sites": [["La", "3f", 0.4058, 0, 0], ["La", "3g", 0.7691, 0, 0.5], ["Ni", "1a", 0, 0, 0], ["In", "2d", "1/3", "2/3", 0.5]], "relaxed_in": "r²SCAN", "starting_structure": "a calculated one from the Alexandria database"}, "values": {"sites": {"La1": {"Vzz_1e21_V_per_m2": 10.3, "asymmetry": 0.3, "isotope": "139La", "quadrupole_coupling_size_MHz": 51.3, "highest_NQR_line_MHz": 10.9}, "La2": {"Vzz_1e21_V_per_m2": 6.76, "asymmetry": 0.19, "isotope": "139La", "quadrupole_coupling_size_MHz": 33.7, "highest_NQR_line_MHz": 7.19}, "Ni": {"Vzz_1e21_V_per_m2": 8.01, "asymmetry": 0.02, "isotope": "61Ni", "quadrupole_coupling_size_MHz": 31.4, "highest_NQR_line_MHz": 15.7}, "In": {"Vzz_1e21_V_per_m2": 14.6, "asymmetry": 0.05, "Vzz_axis": "along c", "isotope": "115In", "quadrupole_coupling_size_MHz": 272, "highest_NQR_line_MHz": 45.3}}}, "ground_state": {"method": "r²SCAN", "program": "our DFT code", "energy_above_hull_meV_per_atom": 36, "magnetic_order": "ferrimagnetic", "kind_of_order_is_decided_in_this_method": false}, "notes_on_the_results": {"notes": ["The gradient at Ni is less sure than the known error says. In our repeats of gradients over 0.3 × 10²¹ V/m² that passed our other checks, our DFT code's and VASP's sizes differed by over a quarter at 17 of 48 sites of Ni, against 4% of the sites of most other elements.", "At La1, La2 and Ni, a coarser mesh of k-points may change the gradient by up to a quarter, or by 0.04 × 10²¹ V/m² where it is small.", "The gradients are those of the magnetic state, whose order, uneven filling of the orbitals or slight distortion can give a site a gradient or an asymmetry that the structure's symmetry forbids. Where it makes a site's atoms differ, the largest is given. Vzz runs from +9.4 to +10.3 at La1 and from +6.23 to +6.76 at La2. An NQR line leaves out the hyperfine field of that order, which would split it.", "The remaining notes are on the crystal's structure and ground state.", "The magnetic order is undecided, since the lowest states are too close to rank with confidence.", "In its magnetic order, a distortion shifts atoms by up to 0.04 Å, which is averaged out in the structure that is given."]}, "run_times": {"this_property": ["Our DFT code, r²SCAN single point with electric field gradients (18 atoms, 330 k-points, spin-polarised): 19 min on 16 vCPUs (Intel Xeon).", "Our DFT code, r²SCAN single point with electric field gradients on a coarser k-mesh as a check (18 atoms, 160 k-points, spin-polarised): 5.9 min on 16 vCPUs (Intel Xeon).", "Together these used 6.7 vCPU-hours."]}}